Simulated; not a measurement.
{"material": "6 layers of BN, stacked as Ab Bc Ca Ab Ca Ab", "series": ["6 layers of BN: the stacking changes"], "method": "Plane-wave PAW DFT in VASP, with static nuclei and a dipole correction, for a free-standing stack. It's relaxed in r²SCAN+rVV10 at 550 eV and 15×15 k-points, and again in each of rev-vdW-DF2, optB86b-vdW and LDA, on that method's own lattice. The lattice is the lone layer's. HSE06-D3(BJ) gives single points on the r²SCAN+rVV10 structures, at 450 eV and 9×9 k-points. Levels are generalised Kohn–Sham ones, on the mesh and the lines of symmetry, or for HSE06 on its mesh and at the main method's edges and valleys. Spin–orbit coupling is left out unless it's named, and starts with spin were tried in r²SCAN+rVV10. Each layer's type of structure is assumed, and it may never have been made in that form. The stacking is chosen, and keeps its threefold symmetry. It needn't be the lowest. The FFT grids are set by hand, so that compared runs share them, and VASP warns wherever one is under its accurate size.", "definitions": "A stacking's letters are its planes' sites from the bottom, with capitals for the anions and a space between layers. Two layers are parallel if the sites run the same way from the first plane of each to its second. The binding energy is against the layers alone on the same lattice, per area of one interface, and a spacing is between the facing planes of atoms. The potential's step is the electrostatic potential in the vacuum above less that below, and so is positive where the dipole points up. An electron's vacuum level is that much higher below than above. The polarisation is the dipole per area, which is ε₀ times the step. The moved electrons are those that cross the middle of a gap as the layers are put together.", "known_errors": ["Against measurements, r²SCAN+rVV10's mean absolute error, as a share of their mean, is 16% for the steps of BN's and four dichalcogenides' parallel stacks of 2 to 6 layers (chiefly Wang et al., arXiv:2108.07659, and Cao et al., arXiv:2407.20303; 14 values, mostly too low; 18% in changes between like cases, with 13 of 16 the right way; mark met); 0.3% for hexagonal layers' lattice constants, against their bulk crystals' (11 values, mostly too high; 2.2% in changes between like cases, with 53 of 53 the right way; mark met); 1.6% for the distances between layers' middles, against their bulk crystals' (13 values, mostly too high; 3.4% in changes between like cases, with 67 of 67 the right way; mark met). The marks are our own, and were set beforehand.", "r²SCAN+rVV10's steps are 10% off measured ones in bilayers and 20% in thicker stacks, for BN and dichalcogenides. It puts MoS₂'s above those of WS₂, MoSe₂ and WSe₂, where the one study of all four puts it lowest.", "The LDA has no long-range dispersion. Its binding energies in an early sample of bilayers differ from r²SCAN+rVV10's by 34% (144 cases, mostly below, and 50% at worst).", "Band edges and gaps weren't checked against measurements. These methods' gaps, HSE06's included, are usually under a free layer's quasiparticle gap."], "layers": [{"layer": "BN", "structure": "a flat honeycomb", "r²SCAN+rVV10": {"own_lattice_constant_A": 2.498, "strain_percent": 0.0, "size_of_its_own_step_V": 0.0}}], "each_layer_against_the_one_below": ["parallel", "parallel", "parallel", "parallel", "parallel"], "lattice_constant_A": {"r²SCAN+rVV10": 2.498, "rev-vdW-DF2": 2.509, "optB86b-vdW": 2.51, "LDA": 2.489}, "binding_energy_meV_per_A2": {"r²SCAN+rVV10": 21.71, "LDA": 10.28}, "spacings_from_the_bottom_A": {"r²SCAN+rVV10": [3.277, 3.263, 3.261, 3.26, 3.275], "rev-vdW-DF2": [3.272, 3.261, 3.26, 3.258, 3.269], "optB86b-vdW": [3.258, 3.25, 3.249, 3.247, 3.255], "LDA": [3.228, 3.233, 3.232, 3.228, 3.224]}, "potential's_step_mV": {"r²SCAN+rVV10": 364.8, "rev-vdW-DF2": 416.7, "optB86b-vdW": 431.3, "LDA": 446.4, "HSE06-D3(BJ)": 345.6}, "methods_agree_on_its_sign": "yes", "polarisation_pC_per_m": {"r²SCAN+rVV10": 3.23, "rev-vdW-DF2": 3.69, "optB86b-vdW": 3.819, "LDA": 3.953, "HSE06-D3(BJ)": 3.06}, "rise_of_the_mean_potential_at_the_atoms_from_each_layer_to_the_next_mV": {"r²SCAN+rVV10": [143.3, 126.6, 120.9, -118.9, 90.2], "rev-vdW-DF2": [163.0, 143.2, 135.9, -132.0, 102.8], "rev-vdW-DF2 with spin–orbit coupling": [163.0, 143.2, 135.9, -132.0, 102.8], "optB86b-vdW": [163.2, 147.3, 140.1, -135.6, 112.4], "LDA": [163.4, 147.8, 141.7, -136.7, 126.2], "HSE06": [134.7, 119.5, 114.2, -112.0, 86.8]}, "electrons_moved_up_across_each_gap_1e12_per_cm2": {"r²SCAN+rVV10": [-3.27, -3.22, -3.25, 3.29, -2.99]}, "gap_eV": {"r²SCAN+rVV10": 4.618, "rev-vdW-DF2": 3.972, "rev-vdW-DF2 with spin–orbit coupling": 3.972, "optB86b-vdW": 3.979, "LDA": 3.848, "HSE06": 5.373}, "valence_and_conduction_edges_against_the_vacuum_above_eV": {"r²SCAN+rVV10": [-5.729, -1.111], "rev-vdW-DF2": [-5.622, -1.649], "rev-vdW-DF2 with spin–orbit coupling": [-5.622, -1.649], "optB86b-vdW": [-5.577, -1.597], "LDA": [-5.69, -1.842], "HSE06": [-6.279, -0.906]}, "their_places": {"r²SCAN+rVV10": ["K, with 100%, 0%, 0%, 0%, 0% and 0% on the layers from the bottom", "M, with 2%, 12%, 26%, 45%, 12% and 3% on the layers from the bottom"], "rev-vdW-DF2 with spin–orbit coupling": ["K, with 100%, 0%, 0%, 0%, 0% and 0% on the layers from the bottom", "M, with 2%, 10%, 24%, 48%, 13% and 3% on the layers from the bottom"], "HSE06": ["K, with 100%, 0%, 0%, 0%, 0% and 0% on the layers from the bottom", "M, with 3%, 13%, 26%, 43%, 12% and 3% on the layers from the bottom"]}, "r²SCAN+rVV10_structure": {"cell_A": [[2.1632, -1.2489, 0.0], [2.1632, 1.2489, 0.0], [0.0, 0.0, 30.0]], "fractional_positions": {"N": "0.0000 0.0000 0.2277; 0.3333 0.3333 0.3369; 0.6667 0.6667 0.4457; 0.0000 0.0000 0.5544; 0.6667 0.6667 0.6631; 0.0000 0.0000 0.7722", "B": "0.3333 0.3333 0.2277; 0.6667 0.6667 0.3369; 0.0000 0.0000 0.4457; 0.3333 0.3333 0.5544; 0.0000 0.0000 0.6631; 0.3333 0.3333 0.7722"}}, "run_times": ["r²SCAN+rVV10 relaxation in VASP, 3 runs (2 atoms): 38 to 73 s each on 8 vCPUs (AMD EPYC).", "r²SCAN+rVV10 relaxation in VASP (12 atoms): 693 s on 16 vCPUs (Intel Xeon).", "r²SCAN+rVV10 single point and bands in VASP (12 atoms): 196 s on 32 vCPUs (AMD EPYC).", "rev-vdW-DF2 relaxation in VASP, 2 runs (2 atoms): 42 to 56 s each on 8 vCPUs (AMD EPYC).", "rev-vdW-DF2 relaxation in VASP (12 atoms): 311 s on 16 vCPUs (AMD EPYC).", "rev-vdW-DF2 single point and bands in VASP (12 atoms): 132 s on 16 vCPUs (AMD EPYC).", "rev-vdW-DF2 single point and bands with spin–orbit coupling in VASP (12 atoms): 478 s on 32 vCPUs (AMD EPYC).", "optB86b-vdW relaxation in VASP, 2 runs (2 atoms): 42 to 58 s each on 8 vCPUs (AMD EPYC).", "optB86b-vdW relaxation in VASP (12 atoms): 374 s on 16 vCPUs (AMD EPYC).", "optB86b-vdW single point and bands in VASP (12 atoms): 131 s on 16 vCPUs (AMD EPYC).", "LDA relaxation in VASP, 2 runs (2 atoms): 17 to 36 s each on 8 vCPUs (AMD EPYC).", "LDA relaxation in VASP (12 atoms): 272 s on 16 vCPUs (AMD EPYC).", "LDA single point and bands in VASP (12 atoms): 85 s on 16 vCPUs (AMD EPYC).", "r²SCAN+rVV10 single points with spin in VASP (12 atoms): 777 s on 16 vCPUs (AMD EPYC).", "r²SCAN+rVV10 single points of the layers, together and alone, in VASP (12 atoms): 388 s on 16 vCPUs (AMD EPYC).", "HSE06-D3(BJ) single point in VASP (12 atoms): 322 s on 32 vCPUs (AMD EPYC)."]}